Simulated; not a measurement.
{"formula": "Sc6IrAg5", "space_group": "Cmmm", "property": "plasma frequency and Fermi velocity", "method": {"name": "r²SCAN", "program": "The DFT code and BoltzTraP2 26.3.1", "known_error": "In our tests on 28 metals, its plasma frequencies missed the measured ones by 13% in the median and were mostly too high, most of all in the magnets Fe and FeSn, at 1.7 and 2.6 times the measured."}, "notes": ["BoltzTraP2 interpolated the bands from 7322 irreducible k-points. The sums over the Fermi surface are at 300 K, without spin–orbit coupling. The plasma frequency is Drude's, unscreened. All electrons are taken to have one mean free path λ, which isn't calculated. Correlations that make electrons heavier are left out."], "values": {"plasma_frequency_eV": 4.14, "rms_fermi_velocity_1e5_m_per_s": 4.31, "resistivity_times_mean_free_path_1e-16_ohm_m2": 13.2, "lowest_plasma_frequency_eV": 3.55, "highest_plasma_frequency_eV": 4.8, "resistivity_times_mean_free_path_along_best_axis_1e-16_ohm_m2": 10.6, "resistivity_times_mean_free_path_along_worst_axis_1e-16_ohm_m2": 16.8}, "structure": {"cell": {"a": 4.77, "b": 14.351, "c": 6.771}, "sites": [["Sc", "4k", 0, 0, 0.2343], ["Sc", "8n", 0, 0.3413, 0.2428], ["Ir", "2b", 0.5, 0, 0], ["Ag", "2c", 0.5, 0, 0.5], ["Ag", "4i", 0, 0.1738, 0], ["Ag", "4j", 0, 0.1678, 0.5]], "relaxed_in": "r²SCAN", "starting_structure": "a calculated one from the Alexandria database"}, "ground_state": {"method": "r²SCAN", "program": "dft", "energy_above_hull_meV_per_atom": 8, "magnetic_order": "none"}, "notes_on_the_results": {"notes": ["The plasma frequency is 4.80 eV along c, 3.98 along a and 3.55 along b, with a root mean square of 4.14. On their own k-mesh, these sums have 0.68 states per eV and atom at the Fermi level.", "The resistivity times λ is 10.6 × 10⁻¹⁶ Ω m² along c, 13.7 along a and 16.8 along b, with a harmonic mean of 13.2."]}, "run_times": {"this_property": ["r²SCAN single point with band energies, 21 runs (12 atoms, 192 k-points): from 11 s (bands at 70 k-points) to 47 s (bands at 916 k-points) on 16 vCPUs (AMD EPYC), summing to 10 min.", "BoltzTraP2, band interpolation and Boltzmann transport, 5 runs (12 atoms, 10 bands): from 5 s (70 irreducible k-points) to 47 s (2,620 irreducible k-points) on 4 vCPUs (AMD EPYC), summing to 72 s.", "BoltzTraP2, band interpolation and Boltzmann transport (12 atoms, 10 bands, 7,322 irreducible k-points): 2.9 min on 32 vCPUs (Intel Xeon).", "Together these used 4.3 vCPU-hours."]}}